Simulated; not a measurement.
{"formula": "NaAcMo2O8", "space_group": "I-4", "property": "Bader charges", "method": {"name": "r²SCAN, with Bader's analysis of the density", "program": "our DFT code", "known_error": "In our tests on over 100 crystals, our DFT code's and VASP's mean charges of an element differed by 0.01 e in the median, and by about 0.3 e at most, in perchlorates, where our DFT code's match a calculation with all the electrons."}, "notes": ["A Bader charge is not an oxidation state: in a salt it's usually smaller, and in an alloy it also counts how the atoms share the space.", "Our own script averages the atoms' charges, and gives any maximum of the density on a bond between two like atoms of a non-metal or metalloid to those atoms.", "The values leave out spin–orbit coupling.", "The remaining notes are on the crystal's structure and ground state.", "In a wide-gap oxide of Ti, V, Nb, Ta, Mo or W, the gap in r²SCAN is typically 0 to 15% below the measured edge of absorption, by our tests."], "structure": {"cell": {"a": 5.433, "c": 11.851}, "sites": [["Na", "2a", 0, 0, 0], ["Ac", "2c", 0, 0.5, 0.25], ["Mo", "2b", 0, 0, 0.5], ["Mo", "2d", 0, 0.5, 0.75], ["O", "8g", 0.1398, 0.2308, 0.416], ["O", "8g", 0.1369, 0.738, 0.8312]], "relaxed_in": "r²SCAN", "starting_structure": "a calculated one from the Alexandria database"}, "values": {"mean_charges_e": {"Na": 0.91, "Ac": 2.42, "Mo": 2.75, "O": -1.1}, "mean_basin_volumes_Å3": {"Na": 9.1, "Ac": 20.8, "Mo": 10.0, "O": 15.6}}, "ground_state": {"method": "r²SCAN", "program": "our DFT code", "energy_above_hull_meV_per_atom": 0, "magnetic_order": "none"}, "run_times": {"this_property": ["Our DFT code, r²SCAN single point with Bader charges (12 atoms, 200 k-points): 38 s on 4 vCPUs (Intel Xeon)."]}}